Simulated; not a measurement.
{"formula": "NaF", "space_group": "Fm-3m", "property": "relaxed structure and ground state", "method": {"name": "LAK", "program": "VASP 6.6.1", "in_general": "The crystal is relaxed with density functional theory in VASP, a plane-wave PAW code, using LAK, a meta-GGA functional, with spin. DFT starts from a learned potential's guess (PET-MAD or PET-OMat) where that lies near the starting structure, and from the starting structure too where the guess goes far. A few collinear magnetic orders are tried wherever a moment survives, and the relaxation keeps the starting symmetry unless such an order lowers it. All this is at 0 K, for perfectly ordered crystals, without zero-point energy, spin–orbit coupling, a Hubbard U or long-range dispersion forces. VASP gives the energies, forces and stresses, and our own optimiser moves the atoms and the cell, with the stress corrected for the finite cutoff."}, "structure": {"cell": {"a": 4.538}, "sites": [["Na", "4a", 0, 0, 0], ["F", "4b", 0.5, 0.5, 0.5]], "relaxed_in": "LAK", "starting_structure": "a measured one from the Crystallography Open Database", "before_relaxation": {"space_group": "Fm-3m", "cell": {"a": 4.634}, "sites": [["Na", "4a", 0, 0, 0], ["F", "4b", 0.5, 0.5, 0.5]]}}, "values": {"volume_Å3_per_atom": 11.68, "density_g_per_cm3": 2.98, "formation_energy_eV_per_atom": -3.064, "band_gap_eV": 7.34, "least_direct_gap_eV": 7.34, "magnetic_order": "none"}, "measured": ["Measured at 303 K: a = 4.634 Å (Deshpande, Acta Crystallographica, 1961; COD 9007457). The relaxed volume is 6.1% smaller."], "notes_on_the_results": {"notes": ["Relaxed NaF: space group Fm-3m, 2 atoms in the primitive cell, 11.68 Å³ per atom, 2.98 g/cm³", "Neighbours: Na has 6 F at 2.27 Å [NaF₆ octahedron]. F has 6 Na at 2.27 Å. The shortest Na–Na distance is 3.21 Å.", "Formation energy: −3.064 eV per atom, from bcc Na (space group Im-3m) and F₂ molecules.", "Magnetism: no moments survive from a start with parallel spins.", "Band gap (LAK): 7.34 eV, direct, at Γ."]}, "run_times": {"this_calculation": ["VASP, LAK single point, 2 runs (2 atoms): 20 s (9×9×9 k-mesh) and 21 s (6×6×6 k-mesh, spin-polarised, light settings) on 4 vCPUs (AMD EPYC).", "The learned potential PET-OMat, finite-difference Hessian to precondition DFT's relaxation (2 atoms): 15 s on 4 vCPUs (AMD EPYC).", "VASP, LAK relaxation (2 atoms, 6×6×6 k-mesh, 3 steps): 47 s on 4 vCPUs (AMD EPYC).", "VASP, LAK single point with band energies (2 atoms, 7×7×7 k-mesh, bands at 98 k-points): 59 s on 4 vCPUs (AMD EPYC).", "Together these used 11 vCPU-minutes."]}}